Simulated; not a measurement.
{"formula": "Rb4YbI6", "space_group": "R-3c", "property": "electronic permittivity and Born charges", "method": {"name": "HSE06 perturbation theory, with the ions held, on the structure from r²SCAN+rVV10", "program": "dft", "known_error": "In our tests of HSE06 on 19 crystals without moments, the electronic permittivity was typically 2% from the measured one, and at worst 35% too low."}, "notes": ["The indices and the reflectance, at normal incidence, hold well below the gap and above the vibrations, and the polarisability is by Clausius and Mossotti's relation. A single permittivity is a mean over directions, and the single index and the reflectance follow from the mean electronic permittivity. The principal indices are listed lowest first, and the birefringence is their spread.", "Tensors have x along a and y in the plane of a and b, and a Born tensor is that of the atom at its site's listed position, with a row for each direction of the field. An element's sites are numbered in the structure's order.", "The structure's stability wasn't tested in HSE06.", "The remaining notes are on the crystal's structure and ground state.", "r²SCAN binds trivalent Yb too weakly, by about 0.6 eV for each Yb atom beyond its usual error, and divalent YbCl₂ by 0.4, in our tests against measurement.", "r²SCAN puts ytterbium's filled 4f states too high, so the real gap may be much wider than r²SCAN's.", "The ground state's band edges weren't searched for again with spin–orbit coupling, so its gap with that may be too wide. The ground state's two gaps alone don't show whether spin–orbit coupling has inverted the bands.", "With spin–orbit coupling a gap in r²SCAN+rVV10 is usually too narrow, unless the bands are inverted, so it needn't be nearer the real one than the gap without."], "caution": "Some of these results are doubtful; see the notes after them.", "structure": {"cell": {"a": 13.993, "c": 17.349}, "sites": [["Rb", "6a", 0, 0, 0.25], ["Rb", "18e", 0.3817, 0, 0.25], ["Yb", "6b", 0, 0, 0], ["I", "36f", 0.0335, 0.1963, 0.396]], "relaxed_in": "r²SCAN+rVV10", "starting_structure": "a calculated one from the Materials Project"}, "values": {"electronic_permittivity": 3.03, "refractive_index": 1.74, "principal_refractive_indices": [1.737, 1.743, 1.743], "birefringence": 0.006, "reflectance_below_the_gap": 0.073, "electronic_polarisability_Å3_per_formula_unit": 47.3, "electronic_permittivity_tensor": [[3.04, 0, 0], [0, 3.04, 0], [0, 0, 3.02]], "born_charges_e": [{"site": "Rb1", "mean": 1.14, "tensor": [[0.95, 0, 0], [0, 0.95, 0], [0, 0, 1.52]]}, {"site": "Rb2", "mean": 1.25, "tensor": [[1.22, 0, 0], [0, 1.37, 0.16], [0, 0.14, 1.16]]}, {"site": "Yb", "mean": 2.13, "tensor": [[2.12, 0.05, 0], [-0.05, 2.12, 0], [0, 0, 2.15]]}, {"site": "I", "mean": -1.17, "tensor": [[-1.06, 0.15, -0.11], [0.11, -1.26, 0.2], [-0.1, 0.19, -1.19]]}]}, "ground_state": {"method": "r²SCAN+rVV10", "program": "dft", "energy_above_hull_meV_per_atom": 0, "magnetic_order": "none"}, "notes_on_the_results": {"notes": ["Where the gap without exact exchange is narrow or closed, as it is here, HSE06's electronic permittivity can be far off.", "Spin–orbit coupling more than halves the gap in r²SCAN+rVV10, so these values, which leave it out, may be far off."]}, "run_times": {"this_property": ["HSE06 single point (22 atoms, 3×3×3 k-mesh): 13 min on 16 vCPUs (Intel Xeon).", "HSE06 DFPT permittivity and Born charges with their ground state (22 atoms, 3×3×3 k-mesh): 6.6 h on 32 vCPUs (Intel Xeon).", "Together these used 215 vCPU-hours."]}}